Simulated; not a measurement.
{"formula": "K3Na3CdCl8", "space_group": "R-3m", "property": "orbital make-up of the electronic states", "method": {"name": "r²SCAN+rVV10, with Löwdin's projections of the states", "program": "our DFT code", "known_error": "In our tests on 61 crystals, our DFT code and VASP agreed within 0.05 eV on a centre and 1 point on a share nine times in ten, but another choice of orbitals often changes a share by 10 to 60% of itself, and typically moves a centre by 0.1 eV, or by 0.3 for an early metal's d and 0.7 for a metal's p."}, "notes": ["Our DFT code projects the states on free atoms' orbitals, made orthogonal by Löwdin's method, and our own script averages over energy, so counts and shares are approximate.", "A shell's centre is the mean energy of the middle 80% of its filled states, over all its element's atoms, and its marks are the means around their 10% and 90% points. Its count includes its share of the bonds, so a formally empty shell has one too.", "In our tests against measurement (in arXiv:1505.05245 and arXiv:2007.11150), r²SCAN put the d states of Zn and Cd 1.6 to 3.2 eV too high.", "Energies are from the valence-band top, and states are counted down to −17 eV. A shell may have gaps between its marks, so its centre is a mean and needn't be a level. Weight in a distant band can pull a mark far out, and the centre too.", "The shares of the highest filled and the lowest empty state are means over any states that are degenerate with them. Those within 0.3 eV can differ, since a flatter band nearby can outweigh that state.", "The remaining notes are on the crystal's structure and ground state.", "The gap of a halide in r²SCAN+rVV10 is typically 25 to 35% too narrow, by our tests."], "caution": "Some of these results are doubtful; see the notes after them.", "values": {"filled_shells": {"K 3p": {"electrons_per_atom": 6.0, "centre_eV": -11.11, "lower_mark_eV": -11.2, "upper_mark_eV": -11.0}, "Cd 4d": {"electrons_per_atom": 10.0, "centre_eV": -6.11, "lower_mark_eV": -6.2, "upper_mark_eV": -5.8}, "Cl 3p": {"electrons_per_atom": 5.8, "centre_eV": -0.89, "lower_mark_eV": -1.9, "upper_mark_eV": -0.3}}, "shares_within_0.3_eV_of_the_valence_band_top_percent": {"Cl 3p": 95, "Cd 4d": 5, "the rest": 1}, "shares_within_0.3_eV_of_the_conduction_band_bottom_percent": {"Cl 3p": 15, "the rest": 85}, "shares_of_the_highest_filled_state_percent": {"Cl 3p": 94, "Cd 4d": 6}, "shares_of_the_lowest_empty_state_percent": {"Cl 3p": 12, "the rest": 88}}, "structure": {"cell": {"a": 8.097, "c": 21.25}, "sites": [["K", "9d", 0.5, 0, 0.5], ["Na", "9e", 0.5, 0, 0], ["Cd", "3a", 0, 0, 0], ["Cl", "6c", 0, 0, 0.26], ["Cl", "18h", 0.1576, 0.8424, 0.0694]], "relaxed_in": "r²SCAN+rVV10", "starting_structure": "a calculated one from the Alexandria database"}, "ground_state": {"method": "r²SCAN+rVV10", "program": "our DFT code", "energy_above_hull_meV_per_atom": 26, "magnetic_order": "none"}, "notes_on_the_results": {"notes": ["The highest energy at which K 3p holds most of the states is −10.90 eV, and the next band begins 4.70 eV above that.", "The rest of the states lies in shells that aren't named, such as most elements' outer s, or in no orbital, as between the atoms. At the conduction-band bottom it is so large that the named shells are a poor description. Most metals' empty p shells aren't projected on, so their neighbours' counts and shares take in part of that weight."]}, "run_times": {"this_property": ["Our DFT code, r²SCAN+rVV10 single point with density of states (15 atoms, 4×4×4 k-mesh, 9×9×9 k-mesh for the density of states): 23 s on 16 vCPUs (Intel Xeon)."]}}